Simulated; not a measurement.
{"formula": "Rb2ReOCl5", "space_group": "I4mm", "property": "effective masses", "method": {"name": "r²SCAN+rVV10 without spin–orbit coupling or phonons, as the bare bands' conductivity masses, averaged over each edge's carriers at 300 K", "program": "The DFT code and BoltzTraP2 26.3.1"}, "notes": ["A carrier's mass is the harmonic mean over directions.", "The distance to the next band is the least at one k-point, among the states within 0.1 eV of the edge.", "Spin–orbit coupling on its heavy atoms can change the masses markedly.", "Values are capped at 50 mₑ. A heavier mass is only rough, and the interpolation's noise can make it far too light.", "Coordinates of k are in the reciprocal axes of the conventional cell."], "caution": "Some of these results are doubtful; see the notes after them.", "structure": {"cell": {"a": 7.092, "c": 9.222}, "sites": [["Rb", "4b", 0, 0.5, 0], ["Re", "2a", 0, 0, 0.2268], ["O", "2a", 0, 0, 0.0449], ["Cl", "2a", 0, 0, 0.4929], ["Cl", "8c", 0.2371, 0.2371, 0.25]], "relaxed_in": "r²SCAN+rVV10", "starting_structure": "a calculated one from the Alexandria database"}, "values": {"electron_mass_mₑ": 3.7, "electron_masses_by_direction_mₑ": {"in the ab plane": 4.8, "along c": 2.6}, "electron_density_of_states_mass_mₑ": 7.8, "effective_density_of_conduction_states_at_300_K_per_cm3": 5.4e+20, "conduction_bottom_at": "zone-boundary point k = (0.5, 0.5, 0)", "distance_to_the_next_conduction_band_eV": 0.0, "hole_mass_mₑ": 2.5, "hole_masses_by_direction_mₑ": {"in the ab plane": 1.6, "along c": "over 50"}, "hole_density_of_states_mass_mₑ": 5.9, "effective_density_of_valence_states_at_300_K_per_cm3": 3.6e+20, "valence_top_at": "zone-boundary point k = (0.5, 0.5, 0)", "distance_to_the_next_valence_band_eV": 1.72}, "ground_state": {"method": "r²SCAN+rVV10", "program": "dft", "energy_above_hull_meV_per_atom": 49, "magnetic_order": "none"}, "notes_on_the_results": {"notes": ["Holes, whose edge lies at the zone-boundary point k = (0.5, 0.5, 0): 1.64 mₑ in the ab plane and 960 along c, with a harmonic mean of 2.45. Their density-of-states mass, with all bands and valleys, is 5.88 mₑ. At the edge's own wavevector, the next band lies 1.83 eV lower. Among the states within 0.1 eV of the edge, that vertical distance falls to about 1.72 eV.", "With spin–orbit coupling the conduction bottom is at Γ, so the electrons' masses may differ from these.", "The gap of these bands, 0.90 eV, is well under HSE06's with spin–orbit coupling, 2.13, so their edges may be other states than the real ones, or have other shapes.", "The remaining notes are on the crystal's structure and ground state.", "At its size, the gap in r²SCAN+rVV10 is typically 20 to 40% too narrow, by our tests, and can be under half the real one."], "on_the_method": {"known_error": "We have no test on bands as narrow as its electrons', whose masses depend strongly on the functional, and whose real carriers often hop as small polarons."}}, "run_times": {"this_property": ["r²SCAN+rVV10 single point with band energies, 2 runs (9 atoms, 5×5×5 k-mesh): 24 s (bands at 1 k-point) and 43 s (bands at 30 k-points) on 4 vCPUs (Intel Xeon).", "r²SCAN+rVV10 single point with band energies, 4 runs (9 atoms, 5×5×5 k-mesh): from 8 s (bands at 106 k-points) to 29 s (bands at 140 k-points) on 16 vCPUs (Intel Xeon), summing to 76 s.", "BoltzTraP2, band interpolation and Boltzmann transport (9 atoms, 3 bands, 248 irreducible k-points): 3 s on 4 vCPUs (AMD EPYC).", "Together these used 25 vCPU-minutes."]}}